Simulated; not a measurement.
{"formula": "CsHTe", "space_group": "Amm2", "property": "orbital make-up of the electronic states", "method": {"name": "r²SCAN+rVV10, with Löwdin's projections of the states", "program": "our DFT code", "known_error": "In our tests on 61 crystals, our DFT code and VASP agreed within 0.05 eV on a centre and 1 point on a share nine times in ten, but another choice of orbitals often changes a share by 10 to 60% of itself, and typically moves a centre by 0.1 eV, or by 0.3 for an early metal's d and 0.7 for a metal's p."}, "notes": ["Our DFT code projects the states on free atoms' orbitals, made orthogonal by Löwdin's method, and our own script averages over energy, so counts and shares are approximate.", "A shell's centre is the mean energy of the middle 80% of its filled states, over all its element's atoms, and its marks are the means around their 10% and 90% points. Its count includes its share of the bonds, so a formally empty shell has one too.", "Energies are from the valence-band top, and states are counted down to −12 eV, or −17 for Cs 5p, Te 5s and Te 5p. A shell may have gaps between its marks, so its centre is a mean and needn't be a level. Weight in a distant band can pull a mark far out, and the centre too.", "The shares of the highest filled and the lowest empty state are means over any states that are degenerate with them. Those within 0.3 eV can differ, since a flatter band nearby can outweigh that state.", "The rest of the states lies in shells that aren't named, such as most elements' outer s, or in no orbital, as between the atoms. Most metals' empty p shells aren't projected on, so their neighbours' counts and shares take in part of that weight.", "The empty d shell of Cs isn't projected on, so the other atoms' shares take in part of that weight.", "These states are calculated without spin–orbit coupling, which would split Cs 5p and Te 5p.", "The remaining notes are on the crystal's structure and ground state.", "Without spin–orbit coupling, a narrow gap in r²SCAN+rVV10 of a compound of Sb, Te, Hg or Tl can be too wide as well as too narrow.", "With spin–orbit coupling a gap in r²SCAN+rVV10 is usually too narrow, so it needn't be nearer the real one than the gap without."], "structure": {"cell": {"a": 6.466, "b": 6.083, "c": 10.614}, "sites": [["Cs", "2a", 0, 0, 0], ["Cs", "2b", 0.5, 0, 0.3346], ["H", "4d", 0, 0.0618, 0.3034], ["Te", "4c", 0.2826, 0, 0.6673]], "relaxed_in": "r²SCAN+rVV10", "starting_structure": "a calculated one from the Alexandria database"}, "values": {"filled_shells": {"Cs 5p": {"electrons_per_atom": 6.0, "centre_eV": -8.7, "lower_mark_eV": -9.1, "upper_mark_eV": -8.3}, "H 1s": {"electrons_per_atom": 1.0, "centre_eV": -7.38, "lower_mark_eV": -8.8, "upper_mark_eV": -7.0}, "Te 5s": {"electrons_per_atom": 1.8, "centre_eV": -10.13, "lower_mark_eV": -11.4, "upper_mark_eV": -8.2}, "Te 5p": {"electrons_per_atom": 4.8, "centre_eV": -1.43, "lower_mark_eV": -3.7, "upper_mark_eV": -0.2}}, "shares_within_0.3_eV_of_the_valence_band_top_percent": {"Te 5p": 95, "the rest": 5}, "shares_within_0.3_eV_of_the_conduction_band_bottom_percent": {"Te 5p": 84, "Te 5s": 9, "H 1s": 1, "the rest": 6}, "shares_of_the_highest_filled_state_percent": {"Te 5p": 96, "the rest": 4}, "shares_of_the_lowest_empty_state_percent": {"Te 5p": 82, "Te 5s": 10, "H 1s": 2, "the rest": 6}}, "ground_state": {"method": "r²SCAN+rVV10", "program": "our DFT code", "energy_above_hull_meV_per_atom": 12, "magnetic_order": "none"}, "notes_on_the_results": {"notes": ["The highest energy at which Cs 5p holds most of the states is −8.23 eV, and the next band begins 0.70 eV above that."]}, "run_times": {"this_property": ["Our DFT code, r²SCAN+rVV10 single point with density of states (6 atoms, 180 k-points, 1,089-point k-mesh for the density of states): 23 s on 16 vCPUs (Intel Xeon)."]}}